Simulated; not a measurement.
{"formula": "Cu2F3", "space_group": "Imm2", "property": "relaxed structure and formation energy", "method": {"name": "r²SCAN", "program": "dft", "known_error": "On oxides and halides in our tests, it missed measured formation enthalpies by 0.07 eV per atom and volumes by 1% on average. Its competing phases and elements may have used any of our builds. Put on one zero, their energies agreed within 0.13 meV per atom in nine of ten, but about one magnetic run in fifty ended in another state."}, "notes": ["The hull is built from a list of measured and predicted phases of these elements, in the same method. Most of those were relaxed by a learned potential and then loosely by DFT, which in a few left the potential's cell as it was.", "In our tests the cohesive energies of 22 transition metals missed by 0.4 eV per atom on average, and a compound carries its elements' errors in proportion.", "The states at the Fermi level are averaged over about 0.1 eV.", "A label such as F1 counts that element's sites, in the structure's order.", "The formation energy is relative to fcc Cu and F₂ molecules.", "Without a U, r²SCAN can turn an insulating oxide or halide with moments into a metal.", "r²SCAN can give a metal moments that are too large, or that the real one lacks, and can choose the wrong order."], "structure": {"cell": {"a": 4.03, "b": 9.568, "c": 3.202}, "sites": [["Cu", "4d", 0, 0.1538, 0], ["F", "2a", 0, 0, 0.4068], ["F", "4d", 0, 0.3091, 0.5829]], "relaxed_in": "r²SCAN", "before_relaxation": {"source": "a calculated one from the Open Quantum Materials Database", "space_group": "Imm2", "cell": {"a": 3.928, "b": 9.281, "c": 3.157}, "sites": [["Cu", "4d", 0, 0.1507, 0], ["F", "2a", 0, 0, 0.4835], ["F", "4d", 0, 0.3225, 0.5401]]}}, "values": {"formation_energy_eV_per_atom": -1.515, "energy_above_hull_meV_per_atom": 134, "cohesive_energy_eV_per_atom": 3.6, "band_gap_eV": 0.0, "states_at_fermi_level_per_eV_per_atom": 0.46, "unenhanced_sommerfeld_coefficient_mJ_per_K2_per_mol_of_atoms": 1.09, "density_g_per_cm3": 4.95, "volume_Å3_per_atom": 12.35, "magnetic_order": "ferromagnetic", "kind_of_order_is_decided_in_this_method": true, "net_moment_μB_per_formula_unit": 1.0, "dimensions_of_bonding": 3, "is_polar": true, "nearest_neighbours_Å": {"Cu–F": 1.97}, "neighbours": {"Cu": "6 F (4 at 1.97 to 2.06 and 2 at 2.39 to 2.40 Å) [CuF₆ octahedron, uneven bonds, angles 78 to 102°]", "F1": "4 Cu (2 at 1.97 and 2 at 2.40 Å, the nearest two 97° apart)", "F2": "4 Cu (1 at 2.00, 2 at 2.06 and 1 at 2.39 Å)"}, "shortest_distances_of_other_pairs_Å": {"Cu–Cu": 2.94}, "lowest_mixture_of_other_formulas": [{"formula": "CuF2", "space_group": "P2_1/c", "share_of_atoms": 0.9, "formation_energy_eV_per_atom": -1.833, "structure_is_from": "the Materials Project"}, {"formula": "Cu", "share_of_atoms": 0.1}], "energy_above_that_mixture_meV_per_atom": 134}, "notes_on_the_results": {"notes": ["DFT reaches this structure both by itself and after a learned potential has taken the relaxation's first steps. No distortion of lower symmetry was looked for, except any that an order of spins or orbitals brings, so the crystal may be unstable against one.", "Through its 6 F, Cu shares edges with 7 Cu, and corners with 4 Cu (Cu–F–Cu 155 to 169°).", "Another structure of this formula, one built by analogy with a form of Ag₂F₃, in space group C2/c, lies 21 meV per atom below the crystal. That structure has a formation energy of −1.536 eV per atom and 11.8 Å³ per atom, and is listed with 10 atoms in its primitive cell. On its own mesh of k-points, that structure's gap is zero in r²SCAN (a full calculation may find another magnetic order, and a gap that differs by about 1 eV)."]}, "run_times": {"relaxation_and_ground_state": ["The learned potential PET-MAD, first guess at the structure, which DFT may not use (5 atoms): 15 s on 4 vCPUs (AMD EPYC).", "r²SCAN single point, 12 runs: from 7 s (5 atoms, 144 k-points, spin-polarised) to 22 s (5 atoms, 1,536 k-points, spin-polarised) on 4 vCPUs (AMD EPYC), summing to 2.4 min.", "r²SCAN single point, 7 runs (spin-polarised): from 7 s (10 atoms, 240 k-points, light settings) to 60 s (20 atoms, 384 k-points) on 16 vCPUs, summing to 2.1 min.", "r²SCAN relaxation, 2 runs (spin-polarised): 14 s (5 atoms, 576 k-points, 7 steps) and 24 s (10 atoms, 768 k-points, 6 steps) on 16 vCPUs (AMD EPYC).", "r²SCAN relaxation (5 atoms, 240 k-points, spin-polarised, 7 steps): 18 s on 4 vCPUs (AMD EPYC).", "r²SCAN single point with band energies (5 atoms, 1,536 k-points, bands at 503 k-points, spin-polarised): 31 s on 16 vCPUs (AMD EPYC).", "r²SCAN single point with band energies (5 atoms, 1,536 k-points, bands at 26 k-points, spin-polarised): 37 s on 4 vCPUs (AMD EPYC).", "Together these used 66 vCPU-minutes."]}}